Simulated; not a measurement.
{"formula": "C19H15ClN4O", "space_group": "Cc", "property": "refractive index and optical absorption", "method": {"name": "r²SCAN+rVV10 by independent particles, moved to HSE06's gap, without excitons, local fields, phonons or spin–orbit coupling", "program": "dft", "known_error": "In our tests on three crystals of molecules or rare-gas atoms the refractive index was 6 to 9% too high, partly because their relaxed cells are denser than the measured ones."}, "notes": ["Local fields, which are strong in a molecule or a molecular ion, would lower the index most along its bonds, and can halve the birefringence, though they hardly changed a carbonate's.", "The onsets rest on HSE06's gap, which is too narrow in such crystals, and leave out excitons, which lower a real edge and so take back much of that error, or reverse it. In our two tests, that gap lay 0.3 and 0.4 eV above the measured edge of absorption.", "Coordinates of k are in the reciprocal axes of the conventional cell.", "The remaining notes are on the crystal's structure and ground state.", "In a crystal of molecules, the gap in r²SCAN+rVV10 was typically 35 to 45% narrower than by G₀W₀ in our tests."], "structure": {"cell": {"a": 13.6, "b": 14.933, "c": 8.104, "beta": 101.76}, "sites": [["C", "4a", 0, 0.0222, 0], ["C", "4a", 0.0096, 0.3289, 0.0699], ["C", "4a", 0.0139, 0.2505, 0.3097], ["C", "4a", 0.0211, 0.3843, 0.9364], ["C", "4a", 0.0613, 0.3202, 0.2427], ["C", "4a", 0.0618, 0.0988, 0.6505], ["C", "4a", 0.0826, 0.1794, 0.739], ["C", "4a", 0.1365, 0.3739, 0.345], ["C", "4a", 0.1423, 0.0399, 0.6394], ["C", "4a", 0.1816, 0.2001, 0.8106], ["C", "4a", 0.2415, 0.0603, 0.7119], ["C", "4a", 0.2601, 0.1412, 0.7967], ["C", "4a", 0.2994, 0.4442, 0.8828], ["C", "4a", 0.3595, 0.2403, 0.3959], ["C", "4a", 0.3696, 0.1829, 0.2661], ["C", "4a", 0.3674, 0.4046, 0.0363], ["C", "4a", 0.4306, 0.2348, 0.5453], ["C", "4a", 0.4509, 0.1234, 0.2871], ["C", "4a", 0.4717, 0.4423, 0.0598], ["H", "4a", 0.0227, 0.2252, 0.7511], ["H", "4a", 0.0317, 0.2232, 0.4357], ["H", "4a", 0.0819, 0.432, 0.9489], ["H", "4a", 0.1406, 0.0834, 0.0076], ["H", "4a", 0.1523, 0.3581, 0.4799], ["H", "4a", 0.1981, 0.2631, 0.8772], ["H", "4a", 0.2523, 0.4652, 0.5387], ["H", "4a", 0.3024, 0.0152, 0.7015], ["H", "4a", 0.2975, 0.2872, 0.3808], ["H", "4a", 0.3157, 0.1842, 0.1475], ["H", "4a", 0.3369, 0.1586, 0.853], ["H", "4a", 0.3349, 0.4154, 0.1478], ["H", "4a", 0.3694, 0.3321, 0.0173], ["H", "4a", 0.3886, 0.3322, 0.7126], ["H", "4a", 0.4552, 0.4272, 0.4246], ["O", "4a", 0.2972, 0.414, 0.7388], ["N", "4a", 0.1018, 0.0335, 0.0492], ["N", "4a", 0.1821, 0.4398, 0.2885], ["N", "4a", 0.2458, 0.4851, 0.4148], ["N", "4a", 0.4373, 0.2825, 0.6926], ["Cl", "4a", 0.4651, 0.0571, 0.1171]], "relaxed_in": "r²SCAN+rVV10", "starting_structure": "a measured one from the Crystallography Open Database"}, "values": {"refractive_index_at_long_wavelengths": 1.86, "electronic_permittivity": 3.47, "refractive_index_at_589_nm": 1.95, "refractive_index_at_589_nm_by_polarisation": {"at 30° from c": 1.79, "along b": 1.99, "at 42° from a": 2.05}, "birefringence_at_long_wavelengths": 0.208, "birefringence_at_589_nm": 0.252, "abbe_number": 12, "onset_of_direct_absorption_at_1_per_μm_eV": 3.58, "onset_above_band_gap_eV": 0.0, "onset_of_direct_absorption_at_10_per_μm_eV": 3.68, "direct_absorption_at_589_nm_per_μm": 0, "efficiency_of_an_ideal_solar_cell_0.5_μm_thick_by_direct_absorption_percent": 0.9}, "ground_state": {"method": "r²SCAN+rVV10", "program": "dft", "energy_above_hull_meV_per_atom": 242, "magnetic_order": "none"}, "notes_on_the_results": {"notes": ["Every transition is moved up by 0.73 eV, which makes the least direct gap 3.58 eV, as in HSE06. That is also its band gap.", "The transition across r²SCAN+rVV10's least direct gap, at the zone-boundary point k = (0, 1, 0), is weak: its Kane energy 2|p|²/m is 0.51 eV, as a mean over polarisations. The first transition at that point whose mean Kane energy is 1 eV or more lies 0.09 eV higher. But absorption is strong just above that gap, so the transition across the least direct gap doesn't describe the edge.", "Some polarisation reaches 1 per μm at 3.58 eV, and at 3.72 eV all of them do, a spread of 0.14 eV. The first polarisation lies along b and the last at 6° from c, 90° apart.", "Up to 11 eV, the mean ε₂, smoothed by 0.1 eV, has 7 peaks, of which the lowest in energy and the most prominent are 5.4 at 3.9 eV, 3.5 at 4.5 eV, 4.7 at 5.3 eV and 1.7 at 6.6 eV."]}, "run_times": {"this_property": ["HSE06 single point with band energies (80 atoms, 12 k-points, bands at 3 k-points): 70 s on 32 vCPUs (Intel Xeon).", "r²SCAN+rVV10 single point with independent-particle optics (80 atoms, 24 k-points, 12-point k-mesh for the optics, 318 bands, k·p interpolation between the k-points): 1.9 min on 16 vCPUs (Intel Xeon).", "r²SCAN+rVV10 single point with independent-particle optics (80 atoms, 24 k-points, 1 k-point for the optics, 112 empty bands): 2.2 min on 16 vCPUs (Intel Xeon).", "Together these used 1.7 vCPU-hours."]}}